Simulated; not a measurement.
{"formula": "Be2(BO3)F", "space_group": "R-3c", "property": "refractive index and optical absorption", "method": {"name": "r²SCAN by independent particles, moved to HSE06's gap, without excitons, local fields, phonons or spin–orbit coupling", "program": "dft", "known_error": "In our tests on 54 crystals with direct gaps over 1.2 eV, it missed the refractive index measured below the gap by 3% on average, while Abbe numbers were about a quarter too high, and absorption near the edge was often only half the measured."}, "notes": ["The onsets share the error of HSE06's gap. In our tests on 19 crystals other than halides to which it gave over 6 eV, HSE06 missed the measured gap, mostly an edge of absorption, by 0.65 eV on average, and was usually too narrow.", "The remaining notes are on the crystal's structure and ground state.", "The gap in r²SCAN is typically 20 to 30% too narrow, by our tests."], "values": {"refractive_index_at_long_wavelengths": 1.47, "electronic_permittivity": 2.17, "refractive_index_at_589_nm": 1.48, "refractive_index_at_589_nm_by_polarisation": {"across c": 1.51, "along c": 1.43}, "birefringence_at_long_wavelengths": 0.072, "birefringence_at_589_nm": 0.074, "abbe_number": 100, "onset_of_direct_absorption_at_1_per_μm_eV": 9.04, "onset_above_band_gap_eV": 0.88, "onset_of_direct_absorption_at_10_per_μm_eV": 10.11, "direct_absorption_at_589_nm_per_μm": 0, "efficiency_of_an_ideal_solar_cell_0.5_μm_thick_by_direct_absorption_percent": 0.0}, "structure": {"cell": {"a": 4.438, "c": 24.951}, "sites": [["Be", "12c", 0, 0, 0.0629], ["B", "6a", 0, 0, 0.25], ["O", "18e", 0.3087, 0, 0.25], ["F", "6b", 0, 0, 0]], "relaxed_in": "r²SCAN", "starting_structure": "a measured one from the Crystallography Open Database"}, "ground_state": {"method": "r²SCAN", "program": "dft", "energy_above_hull_meV_per_atom": 0, "magnetic_order": "none"}, "notes_on_the_results": {"notes": ["Every transition is moved up by 1.28 eV, which makes the least direct gap 8.16 eV, as in HSE06. That is also its band gap.", "The transition across r²SCAN's least direct gap, at Γ, is weak: its Kane energy 2|p|²/m is 0.35 eV, as a mean over polarisations (0.52 across c and 0.00 along c). That is summed over the 2 transitions within about 0.03 eV of the lowest. The first transition at that point whose mean Kane energy is 1 eV or more lies 0.90 eV higher.", "Direct absorption that is under 1 per μm, but can still matter in a thick piece, begins at the least direct gap of 8.16 eV.", "Some polarisation reaches 1 per μm at 8.95 eV, and at 9.52 eV all of them do, a spread of 0.57 eV. By axis, it is first reached at 8.95 eV across c and 9.52 eV along c.", "Up to 15 eV, the mean ε₂, smoothed, has a peak of 3.1 at 10.6 eV."]}, "run_times": {"this_property": ["HSE06 single point with band energies (14 atoms, 49 k-points, bands at 3 k-points): 11 s on 16 vCPUs (AMD EPYC).", "r²SCAN single point with independent-particle optics, 2 runs (14 atoms, 196 k-points): 6 s (1 k-point for the optics, 28 empty bands) and 2.4 min (40 empty bands) on 4 vCPUs (AMD EPYC).", "Together these used 13 vCPU-minutes."]}}